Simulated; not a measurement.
{"formula": "V3Se4", "space_group": "C2/m", "property": "dilute substitutional solute", "of": {"solute": "Cu"}, "method": {"name": "r²SCAN supercell, relaxed in a fixed cell and corrected for its strain", "program": "dft", "known_error": "In pure non-magnetic metals, plain r²SCAN missed 22 measured heats of solution by 0.13 eV on average and up to 0.5, 32 changes of volume by 0.6 Å³ and up to 3.8, with transition metals' the worst, and 18 bindings with a vacancy by 0.07 eV and up to 0.2, and all three heats at saturation were 0.3 to 0.7 eV too high; no compound was checked; no magnet was checked in this functional."}, "notes": ["One atom of Cu took the place of one of V or Se in an antiferromagnetic supercell of 56 atoms that repeats every 9.7 Å, and the atoms were relaxed in the fixed cell. Each of four unlike sites was calculated.", "An element's sites are numbered in the order in which the structure lists them.", "The remaining notes are on the crystal's structure and ground state.", "r²SCAN can give a metal moments that are too large, or that the real one lacks, and can choose the wrong order.", "r²SCAN's large moments on V made several metals' volumes over 5% too large in our tests."], "caution": "Some of these results are doubtful; see the notes after them.", "values": {"replaces": "V", "site": ["V", "2a", 0, 0, 0], "heat_of_solution_from_its_element_eV": 0.22, "chemical_potential_of_the_replaced_atom_for_that_heat_from_its_element_eV": -1.92, "heat_of_solution_at_saturation_eV": 0.59, "change_of_volume_Å3_per_solute_atom": -2.6}, "structure": {"cell": {"a": 13.303, "b": 3.601, "c": 6.352, "beta": 116.88}, "sites": [["V", "2a", 0, 0, 0], ["V", "4i", 0.2571, 0, 0.2914], ["Se", "4i", 0.1146, 0, 0.4479], ["Se", "4i", 0.3647, 0, 0.0257]], "relaxed_in": "r²SCAN", "starting_structure": "a measured one from the Crystallography Open Database"}, "ground_state": {"method": "r²SCAN", "program": "dft", "energy_above_hull_meV_per_atom": 0, "magnetic_order": "antiferromagnetic"}, "notes_on_the_results": {"notes": ["Its heat of solution on V1 is 0.22 eV, counted from fcc Cu (space group Fm-3m). That is for the growth of the host that favours the solute most, with a chemical potential, counted from the element at 0 K, of −1.92 eV for V, in equilibrium with solid V₅Se₈ from the Materials Project. The heat would be 0.50 eV on V2, 2.42 eV on Se1 and 2.66 eV on Se2, in the growth that favours each. So those differences needn't be site preferences. The Cu prefers the site of V1 to that of Se1 by 2.78 eV where the host is grown poorest in V, and the site of V1 to that of Se1 by 1.42 eV where it is poorest in Se. At saturation the heat on V1 is 0.59 eV, with chemical potentials, counted from the elements at 0 K, of −0.37 eV for Cu and −1.92 eV for V, in equilibrium with solid V₅Se₈ from the Materials Project and solid Cu₃VSe₄ from the Materials Project. The higher the heat at saturation, the less dissolves.", "With the Cu on V1, relaxing moves the nearest atoms: 6 Se by 0.02 Å outwards on average. The Cu stays on the site, and as nearest neighbours has 6 Se at 2.54 to 2.64 Å and 2 V at 3.02 Å. By the cell's stress and the host's bulk modulus, each atom of Cu would shrink the crystal by 2.6 Å³, or 13% of a mean atom's volume. The Cu itself has next to no moment. The cell has a net moment of 2.53 μB.", "On V2 the Cu would change the volume by −1.8 Å³, and has 6 Se at 2.38 to 2.92 Å. On Se1 it would change the volume by −4.4 Å³, and has 4 V at 2.64 to 2.83 Å and 1 Se at 2.86 Å. On Se2 it would change the volume by −2.2 Å³, and has 5 V at 2.69 to 2.76 Å.", "No site between the atoms was calculated. Each cell was relaxed again after the Cu had been pushed 0.3 Å off its place, so that no symmetry could hold it. That gained no more than 0.02 eV. A lower form may still have been missed. Zero-point motion and the entropy of vibrations are left out.", "Only the neutral solute was calculated. The host's bands only touch or overlap slightly, so the real crystal may have a gap, and a charged solute may then cost less.", "The remaining notes are on the crystal's structure and ground state.", "Its volume ends 6% larger than in the measured structure from which it began, which is beyond the usual error.", "In its magnetic order, a distortion strains the crystal by up to 1.1% and shifts atoms by up to 0.04 Å, which is averaged out in the structure that is given.", "The ground state's bands, in r²SCAN, touch or overlap only slightly, and that functional can close a real gap."]}, "run_times": {"this_property": ["Choice of a supercell: 2 s on 16 vCPUs (Intel Xeon).", "r²SCAN single point (14 atoms, 600 k-points, spin-polarised): 47 s on 16 vCPUs (AMD EPYC).", "r²SCAN single point, 14 runs (spin-polarised): from 50 s (14 atoms, 600 k-points) to 8.9 min (56 atoms, 150 k-points) on 16 vCPUs, summing to 48 min.", "r²SCAN relaxation in a fixed cell, 12 runs (56 atoms, 18 k-points, spin-polarised): from 82 s (4 steps) to 4.4 min (7 steps) on 16 vCPUs, summing to 36 min.", "Together these used 23 vCPU-hours.", "Its runs, timed or not, include those on the perfect crystal, but not any shared ones behind its elements' energies and its competing phases."]}}